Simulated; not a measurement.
{"formula": "BaCa2BiAs", "space_group": "P4mm", "property": "band gap under pressure", "method": {"name": "r²SCAN+rVV10, from cells of slightly less and more volume with the shape and atoms relaxed, at 0 K", "program": "dft", "known_error": "In our tests of r²SCAN on nine mostly stiff crystals without moments, the gap's dE/d ln V was on average 1.0 eV from the measured one and its dE/dP 7 meV per GPa, though a soft crystal's error per GPa can be many times that."}, "notes": ["The slopes leave out spin–orbit coupling, which can change them.", "The remaining notes are on the crystal's structure and ground state.", "Without spin–orbit coupling, the gap in r²SCAN+rVV10 of a compound of Pb, Bi or Po can be far wider than the real one, as it is in PbTe and Bi₂Te₃.", "With spin–orbit coupling a gap in r²SCAN+rVV10 is usually too narrow, so it needn't be nearer the real one than the gap without."], "values": {"gap_slope_with_pressure_meV_per_GPa": 76.8, "gap_slope_with_log_volume_eV": -1.97, "least_direct_gap_slope_with_log_volume_eV": -1.53, "hydrostatic_bulk_modulus_GPa": 25.7}, "structure": {"cell": {"a": 5.318, "c": 7.054}, "sites": [["Ba", "1a", 0, 0, 0], ["Ca", "2c", 0.5, 0, 0.4284], ["Bi", "1b", 0.5, 0.5, 0.1457], ["As", "1a", 0, 0, 0.5571]], "relaxed_in": "r²SCAN+rVV10", "starting_structure": "a calculated one from the Alexandria database"}, "ground_state": {"method": "r²SCAN+rVV10", "program": "dft", "energy_above_hull_meV_per_atom": 101, "band_gap_eV": 1.61, "band_gap_with_spin_orbit_eV": 1.3, "magnetic_order": "none"}, "notes_on_the_results": {"notes": ["With 2% less and more volume (steps of 0.02 in ln V), and the shape and atoms relaxed, the pressure changes by +0.53 and −0.50 GPa, which is a bulk modulus of 25.7 GPa. Each 1% of volume changes a by 0.16% and c by 0.68%.", "The r²SCAN+rVV10 gap changes by +40 meV when squeezed and by −39 meV when stretched, so dE/d ln V is −1.97 eV and dE/dP is 76.8 meV per GPa.", "The least direct gap changes by +29 meV when squeezed and by −32 meV when stretched, so its dE/d ln V is −1.53 eV and its dE/dP is 59.7 meV per GPa."]}, "run_times": {"this_property": ["r²SCAN+rVV10 relaxation in a fixed cell, 5 runs (5 atoms, 192 k-points): from 17 s (1 step) to 35 s (4 steps) on 4 vCPUs (AMD EPYC), summing to 2.0 min.", "r²SCAN+rVV10 single point with band energies, 3 runs (5 atoms, 54 k-points, bands at 30 k-points): 11 to 13 s each on 4 vCPUs (AMD EPYC), summing to 36 s.", "Together these used 10 vCPU-minutes."]}}